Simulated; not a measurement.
{"formula": "Sr5(AsO4)3F", "space_group": "P6_3/m", "property": "phonon spectrum", "method": {"name": "harmonic phonons by finite displacements in r²SCAN", "program": "The DFT code for the forces and phonopy 4.13 for the interpolation, with our own scripts for the force constants and sums", "known_error": "In our tests of r²SCAN on insulators without moments, the highest optical frequency at Γ, without any longitudinal shift, was typically 1.3% from the measured one (91 crystals) and the entropy at 298 K 1.2% (62), with nine in ten within about 6 and 4%, but one soft polar mode was 30% too low."}, "notes": ["The force constants are from frozen waves at 4 distinct wavevectors, on a superlattice that is at least 14 Å across.", "The LO–TO splitting is from Born charges and ε∞ found by perturbation theory with r²SCAN.", "The optical frequencies at Γ are without the shift of the longitudinal modes.", "The sums over the modes are given whether or not the crystal survives to each temperature, and leave out anharmonicity and thermal expansion.", "An instability between the calculated wavevectors could be missed, as could a weak one to a uniform strain.", "The Debye temperature is that of a Debye spectrum with the same mean frequency, and can lie far from the usual one, which rests on the sound waves.", "The dispersion's lines are in the reciprocal axes of the conventional cell, and run from Γ up to the wave that doubles the primitive cell. A point with * is interpolated, which is least sure for the lowest branches, and can make a real mode imaginary. At ζ = 0 the longitudinal modes have their shift for that direction. Only the lowest and the highest modes are listed, and … stands for the rest.", "The remaining notes are on the crystal's structure and ground state.", "The gap in r²SCAN is typically 20 to 30% too narrow, by our tests."], "values": {"has_imaginary_modes": false, "highest_frequency_cm-1": 877, "optical_frequencies_at_gamma_cm-1": [29, 29, 59, 71, 71, 71, 71, 74, 82, 82, 87, 87, 90, 90, 98, 98, 104, 105, 108, 119, 122, 123, 123, 126, 126, 129, 134, 134, 138, 138, 145, 147, 148, 148, 153, 153, 159, 159, 164, 165, 167, 167, 173, 173, 173, 175, 175, 178, 178, 183, 189, 195, 195, 197, 200, 204, 208, 213, 213, 232, 232, 234, 239, 239, 245, 271, 271, 276, 276, 332, 335, 335, 337, 337, 352, 354, 354, 370, 370, 374, 377, 388, 389, 389, 390, 390, 391, 391, 406, 417, 420, 420, 425, 425, 434, 448, 449, 450, 450, 809, 809, 811, 811, 812, 812, 814, 816, 816, 820, 820, 823, 823, 829, 829, 832, 832, 836, 837, 837, 845, 849, 849, 876], "highest_longitudinal_frequency_at_gamma_cm-1": 877, "frequencies_at_zone_boundary_cm-1": {"M": [33, 46, 48, 51, 55, 62, 69, 69, 79, 80, 81, 83, 89, 90, 90, 92, 93, 94, 94, 98, 104, 104, 107, 109, 110, 120, 122, 125, 126, 128, 129, 132, 132, 135, 141, 149, 149, 151, 155, 158, 165, 165, 166, 168, 173, 174, 177, 178, 178, 182, 182, 184, 184, 192, 192, 195, 199, 204, 209, 210, 216, 227, 229, 230, 236, 236, 243, 244, 271, 273, 278, 294, 331, 331, 334, 339, 350, 352, 353, 355, 365, 370, 376, 378, 386, 388, 390, 391, 393, 396, 396, 403, 405, 420, 426, 433, 438, 441, 442, 451, 456, 458, 808, 810, 810, 812, 813, 814, 815, 816, 819, 823, 823, 825, 826, 829, 829, 831, 836, 836, 837, 839, 842, 867, 867, 876], "A": [56, 56, 56, 56, 70, 70, 70, 70, 76, 76, 87, 87, 87, 87, 103, 103, 106, 106, 106, 106, 115, 115, 117, 117, 117, 117, 117, 117, 133, 133, 133, 133, 136, 136, 143, 143, 147, 147, 155, 155, 155, 155, 168, 168, 169, 169, 169, 169, 182, 182, 182, 182, 188, 188, 193, 193, 204, 204, 204, 204, 208, 208, 238, 238, 238, 238, 238, 238, 273, 273, 273, 273, 338, 338, 338, 338, 354, 354, 361, 361, 361, 361, 367, 367, 386, 386, 386, 386, 401, 401, 401, 401, 411, 411, 441, 441, 441, 441, 442, 442, 452, 452, 810, 810, 810, 810, 812, 812, 815, 815, 815, 815, 831, 831, 831, 831, 832, 832, 846, 846, 846, 846, 849, 849, 866, 866], "L": [60, 60, 62, 62, 66, 66, 75, 75, 78, 78, 87, 87, 89, 89, 91, 91, 102, 102, 103, 103, 114, 114, 115, 115, 119, 119, 129, 129, 134, 134, 139, 139, 141, 141, 143, 143, 150, 150, 152, 152, 157, 157, 159, 159, 169, 169, 173, 173, 176, 176, 180, 180, 186, 186, 189, 189, 197, 197, 205, 205, 213, 213, 236, 236, 237, 237, 241, 241, 274, 274, 278, 278, 338, 338, 340, 340, 354, 354, 359, 359, 362, 362, 371, 371, 387, 387, 393, 393, 398, 398, 402, 402, 405, 405, 428, 428, 444, 444, 448, 448, 453, 453, 809, 809, 809, 809, 811, 811, 818, 818, 821, 821, 828, 828, 831, 831, 832, 832, 834, 834, 848, 848, 854, 854, 867, 867]}, "dispersion_cm-1": {"(ζ, 0, 0)": {"ζ = 0": [0, 0, 0, 29, 29, 59, 71, 71, 71, 74, 77, 82, 82, 87, 87, 89, 89, 98, 98, 104, 105, 108, 119, "…", 842, 845, 849, 876, 877], "ζ = 1/4*": [23, 27, 36, 39, 49, 62, 68, 72, 75, 77, 79, 80, 81, 86, 88, "…", 838, 843, 857, 874, 876], "ζ = 1/2": [33, 46, 48, 51, 55, 62, 69, 69, 79, 80, 81, 83, 89, 90, 90, 92, "…", 839, 842, 867, 867, 876]}, "(ζ, ζ, 0)": {"ζ = 0": [0, 0, 0, 29, 29, 59, 71, 71, 71, 74, 77, 82, 82, 87, 87, 89, 89, 98, 98, 104, 105, 108, 119, "…", 842, 845, 849, 876, 877], "ζ = 1/3*": [36, 54, 54, 59, 60, 60, 60, 62, 62, 81, 87, 89, 89, 91, 91, 97, 97, 99, 99, 100, 104, 105, "…", 836, 836, 838, 840, 840, 870, 870, 871], "ζ = 1/2": [33, 46, 48, 51, 55, 62, 69, 69, 79, 80, 81, 83, 89, 90, 90, 92, "…", 839, 842, 867, 867, 876]}, "(0, 0, ζ)": {"ζ = 0": [0, 0, 0, 29, 29, 59, 71, 71, 71, 71, 80, 82, 82, 87, 87, 89, 89, 98, 98, 104, 105, 108, 121, 123, 123, 123, "…", 837, 837, 845, 849, 849, 873, 876], "ζ = 1/4*": [29, 29, 53, 53, 62, 65, 68, 68, 72, 72, 81, 81, 81, 88, 88, 99, 99, 103, 103, 107, 107, 114, 115, "…", 844, 844, 849, 849, 870, 871], "ζ = 1/2": [56, 56, 56, 56, 70, 70, 70, 70, 76, 76, 87, 87, 87, 87, 103, 103, 106, 106, 106, 106, 115, 115, 117, 117, 117, 117, 117, 117, 133, 133, 133, 133, 136, 136, 143, 143, 147, 147, 155, 155, 155, 155, 168, 168, "…", 831, 831, 831, 831, 832, 832, 846, 846, 846, 846, 849, 849, 866, 866]}}, "density_of_states": {"bin_width_cm-1": 50, "percent_of_modes": [1, 13, 15, 16, 9, 3, 4, 11, 8, 2, 0, 0, 0, 0, 0, 0, 17, 2]}, "mean_frequency_cm-1": 337, "mean_frequency_by_element_cm-1": {"Sr": 135, "As": 332, "O": 432, "F": 216}, "debye_temperature_of_the_mean_frequency_K": 646, "widest_gap_cm-1": 347, "branch_groups": [{"branches": 68, "range_cm-1": [0, 249], "kinetic_energy_percent": {"Sr": 43, "O": 38, "As": 16}}, {"branches": 4, "range_cm-1": [271, 298], "kinetic_energy_percent": {"F": 83}}, {"branches": 30, "range_cm-1": [330, 460], "kinetic_energy_percent": {"O": 86, "As": 12}}, {"branches": 24, "range_cm-1": [807, 877], "kinetic_energy_percent": {"O": 85, "As": 15}}], "zero_point_energy_meV_per_atom": 62.7, "vibrational_free_energy_meV_per_atom": {"50 K": 62, "100 K": 60, "200 K": 47, "298 K": 26, "600 K": -75, "1000 K": -264}, "vibrational_entropy_J_per_K_mol_atoms": {"50 K": 2.3, "100 K": 7.5, "200 K": 16.9, "298 K": 24.0, "600 K": 39.0, "1000 K": 51.2}, "isochoric_heat_capacity_J_per_K_mol_atoms": {"50 K": 4.7, "100 K": 10.5, "200 K": 16.4, "298 K": 19.4, "600 K": 23.0, "1000 K": 24.2}, "isochoric_specific_heat_at_298_K_J_per_g_K": 0.467, "mean_on_site_force_constant_N_per_m": {"Sr": 113, "As": 819, "O": 245, "F": 61}, "rms_displacement_along_one_axis_at_298_K_Å": {"Sr": 0.093, "As": 0.077, "O": 0.12, "F": 0.147}, "rms_displacement_along_one_axis_at_0_K_Å": {"Sr": 0.042, "As": 0.036, "O": 0.065, "F": 0.074}, "rms_displacement_by_axis_at_298_K_Å": {"Sr": {"c": 0.083, "perpendicular to c": 0.097}, "As": {"c": 0.078, "perpendicular to c": 0.076}, "O": {"c": 0.116, "perpendicular to c": 0.123}, "F": {"c": 0.206, "perpendicular to c": 0.106}}}, "structure": {"cell": {"a": 10, "c": 7.423}, "sites": [["Sr", "4f", "1/3", "2/3", 0.0008], ["Sr", "6h", 0.0104, 0.25, 0.25], ["As", "6h", 0.3997, 0.3684, 0.25], ["O", "6h", 0.1624, 0.6776, 0.25], ["O", "6h", 0.5299, 0.1251, 0.25], ["O", "12i", 0.0914, 0.3433, 0.5675], ["F", "2a", 0, 0, 0.25]], "relaxed_in": "r²SCAN", "starting_structure": "a measured one from the Crystallography Open Database"}, "ground_state": {"method": "r²SCAN", "program": "dft", "energy_above_hull_meV_per_atom": 0, "magnetic_order": "none"}, "notes_on_the_results": {"notes": ["The zone's boundary is listed only where a wave doubles the cell. The softest mode there has 44% of its kinetic energy on O, 31% on Sr and 18% on F. F moves furthest."]}, "run_times": {"this_property": ["r²SCAN single point, 108 runs: from 22 s (42 atoms, 48 k-points) to 2.4 min (84 atoms, 24 k-points) on 16 vCPUs, summing to 2.1 h.", "r²SCAN DFPT permittivity and Born charges with their ground state (42 atoms, 3×3×3 k-mesh, further k-points of its own for the field's response): 48 s on 16 vCPUs (AMD EPYC).", "phonopy, phonon spectrum and thermal properties from given force constants (42 atoms): 12 s on 4 vCPUs (AMD EPYC).", "phonopy, phonon density of states from given force constants (42 atoms): 5 s on 4 vCPUs (AMD EPYC).", "phonopy, phonon dispersion from given force constants (42 atoms): 2 s on 4 vCPUs (AMD EPYC).", "Together these used 33 vCPU-hours."]}}